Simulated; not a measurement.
{"formula": "Na3PtH4", "space_group": "Cmcm", "property": "lattice thermal conductivity", "of": {"temperature_K": 300}, "method": {"name": "the phonons' Boltzmann equation with three-phonon, four-phonon and isotope scattering but none by electrons, and wave-like tunnelling between branches, on forces from r²SCAN", "program": "The DFT code, phono3py 4.13 and FourPhonon 1.3, with our own scripts for the force constants", "known_error": "In our tests near 300 K, some in PBEsol, crystals that were too anharmonic for this method or had imaginary modes came out at 0.3 to 4 times the measured value."}, "notes": ["The crystal is taken as perfectly ordered, and any mixing of its elements on one kind of site, as in a solid solution, would usually lower the conductivity, and greatly if their masses differ widely.", "In r²SCAN the crystal has no gap, or one of under 0.1 eV. Heat that electrons carry, which is most of a good metal's, is left out, and so is their scattering of phonons. In our test, InAs, InSb and black phosphorus, whose calculated gaps are under 0.1 eV, came within 13% of their measured conductivities. Cu, TiC and θ-TaN came within 15% of the lattice's part in published calculations that have that scattering, but W was 4 times as high. Al was about 2 to 3.5 times as high as published even without it. TiN, HfN, TaC and NbC, which were checked for their high values, were 4 to 9 times as high as published lattice parts.", "An element's sites are numbered in the order in which the structure lists them.", "The supercells' electrons are smeared by 0.2 eV, which weakens any anomaly that comes from the Fermi surface.", "Wavevectors q are in the reciprocal axes of the conventional cell.", "The values leave out spin–orbit coupling."], "caution": "Some of these results are doubtful; see the notes after them.", "structure": {"cell": {"a": 4.85, "b": 9.711, "c": 9.616}, "sites": [["Na", "4c", 0, 0.0229, 0.25], ["Na", "8f", 0, 0.3247, 0.0813], ["Pt", "4c", 0, 0.6985, 0.25], ["H", "8f", 0, 0.183, 0.6264], ["H", "8f", 0, 0.4255, 0.6332]], "relaxed_in": "r²SCAN", "starting_structure": "a guess, made by putting other elements into another crystal's structure, and relaxing or resizing it with learned potentials"}, "values": {"conductivity_W_per_m_K": null}, "ground_state": {"method": "r²SCAN", "program": "dft", "energy_above_hull_meV_per_atom": 5, "magnetic_order": "none"}, "notes_on_the_results": {"notes": ["The conductivity isn't settled, since at 300 K the calculated widths of its phonons are on average 63.8% of their frequencies, counting none as over 100%, and we trust this perturbation theory only up to 8%. Without four-phonon scattering, whose calculated rates are unsure once they are so high, the mean width would be 18.2%. The fitted force constants give no imaginary phonon.", "The solution itself came to 0.70 W/(m K), as a mean over directions. That and the figures below may be far off, and count as no values. In our tests, crystals that were too anharmonic mostly came out at 0.4 to 0.9 times their measured conductivities, but CuI at 4 times. The force constants were fitted to the forces in 86 randomly displaced supercells, without the long-range forces of Born charges, which need a gap.", "By direction, the solution came to 0.20 W/(m K) along a, 0.93 along b and 0.98 along c.", "The heat capacity is 1.92 MJ/(m³ K). In displacements as large as classical thermal motion's, the cubic forces are 26% of the harmonic ones. The strongest bonds set that figure, which says little of a loosely held atom. Over all the modes, most of which carry little heat, the phonons' widths are on average 63.8% of their frequencies, and would be 18.2% without four-phonon scattering. Four-phonon collisions make 54% of the scattering of those that carry the heat.", "Half of the heat is carried by phonons below 37 cm⁻¹, and nine tenths below 95, in a spectrum that reaches 2046 and whose widest gap runs from 916 to 1656. Half is carried by free paths of over 2.8 nm, in modes that hold 0.58% of the heat capacity. Half is carried by phonons that are faster than 2.0 km/s, and half by those that live longer than 1.4 ps. These medians follow whichever modes still carry the heat, so more scattering can raise them. Those figures are of the mean over directions. In the worst one, half of the heat is carried by modes that hold 0.60% of the heat capacity, and the carriers' velocities have a median component that way of 1.5 km/s, and their lifetimes a median of 0.50 ps. In the best, those are 0.21%, 1.8 km/s and 2.2 ps.", "By frequency, in steps of 20 cm⁻¹ from zero, the shares of the heat are 20, 33, 23, 11, 3, 3, 2 and 1%, with 4% above 160. By branch, counted from the lowest at each wavevector, the first 6 carry 10, 28, 22, 6, 15 and 6%, and the other 42 together 14%.", "These are the 8 modes with the largest shares of the heat on this mesh of 450 wavevectors, each with its number of equivalent wavevectors, its frequency, speed and lifetime, and their joint share: branch 2 at q = (0, 1/5, 0), ×2, 14 cm⁻¹, 2.0 km/s, 20 ps, 7.4%; branch 3 at q = (0, 1/5, 1/5), ×4, 31 cm⁻¹, 2.9 km/s, 5.4 ps, 7.2%; branch 2 at q = (0, 0, 1/5), ×2, 11 cm⁻¹, 1.6 km/s, 23 ps, 5.4%; branch 2 at q = (1/9, 0, 0), ×2, 16 cm⁻¹, 2.0 km/s, 11 ps, 4.6%; branch 3 at q = (0, 0, 1/5), ×2, 26 cm⁻¹, 3.5 km/s, 3.2 ps, 3.5%; branch 5 at q = (0, 1/5, 2/5), ×4, 51 cm⁻¹, 2.6 km/s, 3.7 ps, 3.1%; branch 3 at q = (0, 1/5, 0), ×2, 25 cm⁻¹, 3.5 km/s, 2.4 ps, 2.7%; branch 2 at q = (1/9, 1/5, 1/5), ×8, 28 cm⁻¹, 2.3 km/s, 1.4 ps, 2.3%. The modes nearest Γ also stand for the longer waves that the mesh misses, so their shares, and those of the lowest frequencies, depend on the mesh. The four-phonon rates are sampled at random, so the lifetime and share of a mode that is scattered mostly that way can be far off.", "It would be 71% higher without four-phonon scattering, the same with one isotope of each element, and the same by relaxation times, which treat every collision as resisting the flow. Tunnelling between modes gives 77% of it, or 0.54 W/(m K), which is left out of the shares of the heat above. Our own correction for the longest sound waves, which phono3py's mesh samples poorly, gives 4% of the conductivity. In grains of 100 nm, whose walls scatter every phonon, it is 0.69 W/(m K), or 99% as much. That includes 0.54 W/(m K) of tunnelling, which was calculated again with the walls' scattering added to the modes' widths. Of the heat in those grains, tunnelling aside, half is carried below 40 cm⁻¹ and nine tenths below 107, and the lowest three branches carry 56%. With tunnelling, the conductivity within such a grain is 0.19 W/(m K) along a, 0.91 along b and 0.96 along c. Tunnelling isn't calculated again for the mean values without four-phonon scattering and with one isotope of each element, but is held at 0.54 W/(m K).", "By the fitted force constants, the lowest optical mode at Γ is 38 cm⁻¹, moving the atoms mostly along a, with 87% of its kinetic energy on Pt and 10% on Na; and the lowest mode of the waves that double the cell, at q = (0, 0, 1/2), is 26 cm⁻¹, moving the atoms mostly along a, with 79% of its kinetic energy on Pt and 19% on Na (11% on Na2). Under 40 cm⁻¹ the fit can be off by tens of cm⁻¹, and can hide a weak instability. A mode can be low because its atoms are heavy, so these shares needn't show which atom is held most loosely.", "At 300 K its phonons are strongly damped. Heat then also shifts their frequencies, which is left out, and can change the value by a third or more. The widths and the four-phonon share may be too high, and the conductivity too low, since the crystal has stiff bonds, with phonons up to 2046 cm⁻¹, and where such bonds swing, as in a molecular ion, this method can overstate four-phonon scattering. Hydrogen's zero-point motion is large, and its effect on the force constants is left out. In our test, r²SCAN gave LiH 1.5 times its measured conductivity, and NaH 3 times a pressed pellet's.", "In its harmonic spectrum, by frozen waves, a mode at Γ or on the zone's boundary is too soft, beside the calculation's noise, to be sure of its frequency or that it's real."]}, "run_times": {"this_property": ["Drawing of randomly displaced supercells: 2 s on 4 vCPUs (AMD EPYC).", "r²SCAN single point, 90 runs: from 10 s (48 atoms, 30 k-points) to 94 s (80 atoms, 30 k-points) on 16 vCPUs, summing to 53 min.", "phono3py and FourPhonon, phonon Boltzmann transport with three-phonon scattering and randomly sampled four-phonon processes, after a fit of force constants to given forces (16 atoms, 450 three-phonon q-points): 2.6 min on 16 vCPUs (AMD EPYC).", "Together these used 15 vCPU-hours."]}}